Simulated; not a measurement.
{"formula": "Ra2LuIrO6", "space_group": "Fm-3m", "property": "magnetic ground state among collinear orders", "method": {"name": "r²SCAN", "program": "dft", "known_error": "On oxides and halides that come out as metals without a U in our tests, it told rightly whether a magnet has a net moment or is an antiferromagnet in 25 of 44, and gave moments to 32 of 38 that have no magnetic order."}, "notes": ["The moments are spins alone, and a site's is that within a sphere whose radius is about 0.4 of its atom's shortest bond. That holds only a third to three quarters of a 4d or 5d ion's spin.", "The values with spin–orbit coupling rest on a further run, with no atom moved and the spins started along c. All the others leave it out.", "Nearly all the compounds of Ra from which the hull is built are copies of like elements' compounds, so a missing competing phase is likelier than usual.", "Without a U, r²SCAN can turn an insulating oxide or halide with moments into a metal.", "The magnetic orders were compared without spin–orbit coupling, which is strong on Ir, and can change which is lowest.", "r²SCAN can give a metal moments that are too large, or that the real one lacks, and can choose the wrong order."], "caution": "Some of these results are doubtful; see the notes after them.", "structure": {"cell": {"a": 8.374}, "sites": [["Ra", "8c", 0.25, 0.25, 0.25], ["Lu", "4a", 0, 0, 0], ["Ir", "4b", 0.5, 0.5, 0.5], ["O", "24e", 0.2629, 0, 0]], "relaxed_in": "r²SCAN", "starting_structure": "a guess, made by putting other elements into another crystal's structure, with its cell estimated from like compounds, by learned potentials and a fit to DFT's volumes"}, "values": {"magnetic_order": "ferromagnetic", "kind_of_order_is_decided_in_this_method": true, "net_moment_μB_per_formula_unit": 2.0, "magnetisation_T": 0.16, "site_moments_μB": {"Ir": 0.83, "O": 0.13}, "spin_polarisation_at_fermi_level_percent": -100, "whole_band_gap_of_the_insulating_spin_eV": 3.19, "with_spin_orbit": {"sizes_of_spin_moments_μB": {"Ir": 0.75}, "net_spin_moment_μB_per_formula_unit": 1.81}, "without_it_on_the_same_k_points": {"sizes_of_spin_moments_μB": {"Ir": 0.83}, "net_spin_moment_μB_per_formula_unit": 2.0}, "list_of_orders": [{"order": "parallel spins", "energy_meV_per_magnetic_atom": 0}, {"order": "spins opposed in 1/4 of the Ir–Ir pairs at 5.92 Å", "energy_meV_per_magnetic_atom": 15.4}, {"order": "spins opposed in half of the Ir–Ir pairs at 5.92 Å", "energy_meV_per_magnetic_atom": 49}, {"order": "spins opposed in 2/3 of the Ir–Ir pairs at 5.92 Å", "energy_meV_per_magnetic_atom": 97}]}, "ground_state": {"method": "r²SCAN", "program": "dft", "energy_above_hull_meV_per_atom": 0}, "notes_on_the_results": {"notes": ["By their coarse meshes of k-points, the list's energies can be several meV off.", "The polarisation is averaged over about 0.1 eV, and is negative since it favours the minority spin.", "This is the lowest state found from nine collinear starts. The list's distances and energies, per Ir, are from rougher runs with fewer k-points, on the structure relaxed from parallel spins. With the two compared states relaxed and with the full k-points, the best other state of short period (spins opposed in half of the pairs at 5.92 Å) lies 52 meV per Ir higher. An order that turns over less often, as with two layers up and two down, or unevenly, as with one spin in four, lies closer to parallel spins, at +22 meV per Ir with the full k-points, but isn't counted as the best other state. The list leaves out the state without moments, which lies at +292.", "The Ir ions lie on a symmetry axis and, by a rough count from the net moment, may have their d level partly filled. Uniform strains that split it led to no clearly lower state, but no run started from a Jahn–Teller distortion that alternates from ion to ion. So r²SCAN could have missed a gap that needs such a distortion, or an order of the orbitals or charges.", "It is a half-metal, with its gap in the majority spin.", "By the formula's charges, its Ir has four 5d electrons, and in an octahedron spin–orbit coupling usually leaves such an ion with no moment (J = 0). So the real crystal may well have no moments on Ir, and no order of them. In our tests K₂OsBr₆ and Ba₂YIrO₆ kept their moments even with the coupling, though both are really non-magnetic (Warzanowski et al., doi:10.1103/PhysRevB.108.125120, 2023; and Hammerath et al., arXiv:1707.06027, 2017)."]}}